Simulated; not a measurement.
{"formula": "Mg14MnBi", "space_group": "Amm2", "property": "Bader charges", "method": {"name": "r²SCAN, with Bader's analysis of the density", "program": "our DFT code", "known_error": "In our tests on over 100 crystals, our DFT code's and VASP's mean charges of an element differed by 0.01 e in the median, and by about 0.3 e at most, in perchlorates, where our DFT code's match a calculation with all the electrons."}, "notes": ["A Bader charge is not an oxidation state: in a salt it's usually smaller, and in an alloy it also counts how the atoms share the space.", "Our own script averages the atoms' charges, and gives any maximum of the density on a bond between two like atoms of a non-metal or metalloid to those atoms.", "Electrons between the atoms, as in an electride, count as an atom's unless the density has a maximum there.", "The values leave out spin–orbit coupling.", "The remaining notes are on the crystal's structure and ground state.", "r²SCAN can give a metal moments that are too large, or that the real one lacks, and can choose the wrong order."], "caution": "Some of these results are doubtful; see the notes after them.", "values": {"mean_charges_e": {"Mg": null, "Mn": -2.88, "Bi": -2.23}, "mean_basin_volumes_Å3": {"Mg": 17.5, "Mn": 49.4, "Bi": 47.5}, "electrons_outside_the_atoms_per_formula_unit": null}, "structure": {"cell": {"a": 10.335, "b": 6.312, "c": 11.014}, "sites": [["Mg", "2a", 0, 0, 0], ["Mg", "2a", 0, 0, 0.4995], ["Mg", "4c", 0.2447, 0, 0.6679], ["Mg", "4c", 0.2537, 0, 0.1635], ["Mg", "4d", 0, 0.2488, 0.2503], ["Mg", "4e", 0.5, 0.2503, 0.7493], ["Mg", "8f", 0.2506, 0.2445, 0.9155], ["Mn", "2b", 0.5, 0, 0.0008], ["Bi", "2b", 0.5, 0, 0.5012]], "relaxed_in": "r²SCAN", "starting_structure": "a calculated one from the Alexandria database"}, "ground_state": {"method": "r²SCAN", "program": "our DFT code", "energy_above_hull_meV_per_atom": 62, "magnetic_order": "antiferromagnetic"}, "notes_on_the_results": {"notes": ["The density has maxima away from the nuclei, whose 1.67 electrons per formula unit belong to no atom.", "Some are so faint that a small change of the density could remove them. Mg has +0.48 e with them and about +0.36 without, so its charge is not settled.", "The basins leave out 5% of the cell, where the density is under 0.001 electrons per bohr³ or belongs to no atom."]}, "run_times": {"this_property": ["Our DFT code, r²SCAN single point with Bader charges (32 atoms, 324 k-points, spin-polarised): 7.4 min on 16 vCPUs (Intel Xeon)."]}}